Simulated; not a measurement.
{"formula": "CaMoO4", "space_group": "I4_1/a", "property": "the optical frequencies, with the atoms that move in each", "method": {"name": "lattice dynamics at Γ, starting from the crystal as relaxed in r²SCANh", "program": "our DFT code", "run_in": "r²SCANh", "as_run": ["Our DFT code calculated the vibrations at Γ by perturbation theory in r²SCANh, for the relaxed crystal. The force constants come from a coarser k-mesh than usual, and are corrected by the change that r²SCAN shows between the two."], "in_general": "The harmonic frequencies at the zone centre of the primitive cell are calculated in the ground state's own method and magnetic order, for a metal or an insulator. They leave out the longitudinal shift, anharmonicity and the rest of the zone, so they can't show that a crystal is stable. Against 15 or more crystals' measurements, r²SCAN's and HSE06's highest frequency was typically 2 or 3% off, more if soft. Our DFT code gives the force constants, or VASP the forces on displaced atoms, from which our own scripts take them. The scripts impose the crystal's symmetry and the acoustic sum rule, and find the modes."}, "notes": ["Our DFT code calculated the vibrations at Γ by perturbation theory in r²SCANh, for the relaxed crystal. The force constants come from a coarser k-mesh than usual, and are corrected by the change that r²SCAN shows between the two."], "values": {"lowest_optical_vibration_at_Γ_in_cm⁻¹": 115, "highest_vibration_at_Γ_without_the_longitudinal_shift_in_cm⁻¹": 916}, "structure": {"origin_choice": 2, "cell": {"a": 5.215, "c": 11.366}, "sites": [["Ca", "4a", 0, 0.25, 0.125], ["Mo", "4b", 0, 0.25, 0.625], ["O", "16f", 0.1497, 0.0078, 0.7095]], "relaxed_in": "r²SCANh", "starting_structure": "a measured one from the Crystallography Open Database"}, "notes_on_the_results": {"notes": ["Optical vibrations at Γ in cm⁻¹, each with the element that has the largest share of its kinetic energy: 115 (72% Mo), 149 (×2, 62% Mo), 154 (×2, 96% O), 194 (×2, 87% Ca), 194 (68% Ca), 207 (×2, 76% Ca), 215 (100% O), 219 (93% Ca), 253 (82% O), 271 (100% O), 276 (×2, 89% O), 321 (×2, 86% O), 328 (100% O), 334 (96% O), 404 (96% O), 412 (×2, 93% O), 434 (100% O), 437 (96% O), 789 (83% O), 810 (×2, 79% O), 811 (×2, 77% O), 865 (78% O), 914 (100% O), 916 (100% O). In a polar crystal these are the transverse frequencies.", "Each element's frequency in cm⁻¹, if one of its atoms moved in every primitive cell, all in step, with the other atoms held, as a root mean square over sites and directions: Ca 200, Mo 402 and O 519. The root mean square of all the frequencies at Γ, with the three acoustic ones as zero, is 461 cm⁻¹."]}, "run_times": {"this_calculation": ["Our DFT code, r²SCANh DFPT Γ-point phonons with their ground state (12 atoms, 32 k-points): 13 min on 16 vCPUs (Intel Xeon).", "Our DFT code, r²SCAN DFPT Γ-point phonons with their ground state, 2 runs (12 atoms): 46 s (32 k-points) and 3.1 min (75 k-points) on 16 vCPUs (Intel Xeon).", "Together these used 4.4 vCPU-hours."]}}